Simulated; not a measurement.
{"formula": "CsRbSeS", "space_group": "P3m1", "property": "band gap", "method": {"name": "HSE06, without phonons or spin–orbit coupling, but for the values that name the coupling", "program": "dft", "known_error": "In our tests on 150 semiconductors to which it gave 1 to 4 eV, HSE06 missed the measured gap by 0.3 eV on average, and was up to about 1 eV too narrow in ionic ones."}, "values": {"band_gap_eV": 2.13, "gap_type": "indirect", "valence_top_at": "M", "conduction_bottom_at": "A", "least_direct_gap_eV": 2.57, "least_direct_gap_at": "A", "band_gap_with_spin_orbit_eV": 2.11}, "structure": {"cell": {"a": 5.433, "c": 5.998}, "sites": [["Cs", "1a", 0, 0, 0], ["Rb", "1b", "1/3", "2/3", 0.466], ["Se", "1c", "2/3", "1/3", 0.6744], ["S", "1c", "2/3", "1/3", 0.2938]], "relaxed_in": "r²SCAN+rVV10", "starting_structure": "a calculated one from the Alexandria database"}, "ground_state": {"method": "r²SCAN+rVV10", "program": "dft", "energy_above_hull_meV_per_atom": 28, "band_gap_eV": 1.39, "magnetic_order": "none"}, "notes_on_the_results": {"notes": ["The gap with spin–orbit coupling is HSE06's, less the 0.02 eV that the coupling takes from the gap in r²SCAN on this structure."]}, "run_times": {"this_property": ["HSE06 single point with band energies (4 atoms, 5×5×5 k-mesh, bands at 6 k-points): 11 s on 16 vCPUs (AMD EPYC).", "r²SCAN single point, 2 runs (4 atoms): 6 s (72 k-points) and 9 s (336 k-points) on 4 vCPUs (Intel Xeon).", "r²SCAN single point with band energies, 3 runs (4 atoms, 72 k-points): from 4 s (bands at 20 k-points) to 6 s (bands at 9 k-points) on 4 vCPUs, summing to 16 s.", "r²SCAN+SOC single point with band energies (4 atoms, 72 k-points, with a search for the band edges over many further k-points): 6 s on 16 vCPUs (AMD EPYC).", "Together these used 6.6 vCPU-minutes.", "Of these, the runs added for a study of the band edges with spin–orbit coupling (methods run: r²SCAN, r²SCAN+SOC) used 3.7 vCPU-minutes.", "A calculation may also rest on runs that weren't added for it."]}}